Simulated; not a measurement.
{"formula": "CdZnTe2", "space_group": "Cm", "property": "point defect", "of": {"defect": "N on Te's site", "site": ["Te", "2a", 0.8088, 0, 0.7966]}, "method": {"name": "r²SCAN+rVV10 supercell at one k-point, searched from several starting structures in PBEsol, corrected for its size, and set against HSE06's band edges", "program": "VASP 6.6.1, with our DFT code for the band edges and the permittivity, and pydefect 0.10.1 for the correction", "known_error": "Twenty-four acceptors' levels were 0.26 eV from measured ones on average, and mostly too deep; formation energies were 0.5 eV off for Schottky and Frenkel pairs, nearly all in halides, and a like calculation of neutral oxygen vacancies was 0.8 eV off."}, "notes": ["N₂ is taken as no richer than at 1000 K and 1 bar, and all else is at 0 K.", "Only the nearest neighbours are listed, so longer bonds may be left out.", "The remaining notes are on the crystal's structure and ground state.", "The gap in r²SCAN+rVV10 is typically 20 to 30% too narrow, by our tests.", "With spin–orbit coupling a gap in r²SCAN+rVV10 is usually too narrow, so it needn't be nearer the real one than the gap without."], "caution": "Some of these results are doubtful; see the notes after them.", "structure": {"cell": {"a": 16.469, "b": 4.433, "c": 7.714, "beta": 117.39}, "sites": [["Cd", "2a", 0, 0, 0], ["Cd", "2a", 0.2414, 0, 0.9093], ["Zn", "2a", 0.4921, 0, 0.4873], ["Zn", "2a", 0.7496, 0, 0.4172], ["Te", "2a", 0.0501, 0, 0.6985], ["Te", "2a", 0.3097, 0, 0.3185], ["Te", "2a", 0.5676, 0, 0.248], ["Te", "2a", 0.8088, 0, 0.7966]], "relaxed_in": "r²SCAN+rVV10", "starting_structure": "a calculated one from the Alexandria database"}, "values": {"host_band_gap_eV": 1.84, "stable_charges": [0, -1], "transition_levels": [{"charges": "0/-1", "above_valence_band_eV": 0.07, "below_conduction_band_eV": 1.77, "kind": "shallow acceptor"}], "formation_energy_with_fermi_level_at_valence_band_top_eV": {"0": 2.95, "-1": 3.01}, "formation_energy_with_fermi_level_in_mid_gap_eV": 2.09, "growth_for_these_energies": {"favours_the_defect": "most", "chemical_potentials_from_elements_at_0_K_eV": {"N": -1.03, "Te": -1.03}, "in_equilibrium_with": ["the phases into which the crystal would decompose, in its place", "elemental Cd", "N₂ gas at 1000 K and 1 bar", "solid CdTe from the Materials Project"]}}, "ground_state": {"method": "r²SCAN+rVV10", "program": "our DFT code", "energy_above_hull_meV_per_atom": 19, "magnetic_order": "none"}, "notes_on_the_results": {"notes": ["Charges from +1 to −1 were calculated, in a supercell of 48 atoms whose images lie 10.6 Å apart. There, at one mean-value k-point, away from Γ, VASP relaxed ten defect structures with PBEsol, and then, with r²SCAN+rVV10, the best at each charge that the defect held. A relaxation stops, often at its first step in the second functional, once it is predicted to gain under 4 meV more in the first or 8 meV in the second, and that gain is counted. One that runs out of steps may have up to 50 meV left. The size correction (after Kumagai and Oba) uses a static permittivity of 10.0 to 10.6 by axis. Of three sites it is on the one that is lowest at a charge of −1, by 0.08 and 0.19 eV in PBEsol. Its other charges were started only there, and on another site its levels may differ. Of the four sites that Te has, only three were calculated.", "Aligned by the mean electrostatic potential, HSE06's valence-band top lies 0.23 eV below r²SCAN+rVV10's, and its conduction-band bottom 0.20 eV above r²SCAN+rVV10's, whose gap is 1.41 eV with the supercell's settings. These values leave out spin–orbit coupling, which narrows the ground state's gap by 0.25 eV. Unless it is said below, a deep level stays put while those edges move, so its depth changes by that edge's shift.", "The level (0/−1) is shallow: no deeper state of its hole was found by a search that began in PBEsol, and a hydrogen-like model with a calculated band mass of 0.51 free-electron masses binds it by roughly 0.066 eV.", "At a charge of −1, it has 1 Zn at 1.94 Å and 3 Cd at 2.20 Å, where Te had 1 Zn at 2.63 Å and 3 Cd at 2.79 Å.", "These energies put the crystal 19 meV per atom above its competing phases of other formulas, which is within the functional's error, so it is taken as level with them, which narrows the chemical potentials' range or fixes them.", "With the Fermi level at the valence-band top, the formation energy is 3.41 eV at a charge of +1. By these runs that charge is never stable, and in a larger cell the defect may not keep it.", "The remaining notes are on the crystal's structure and ground state.", "Another structure of this formula, one from the Materials Project in space group I-42d, lies 15 meV per atom below the crystal."]}, "run_times": {"this_property": ["Our DFT code, r²SCAN single point, 2 runs (8 atoms): 11 s (45 k-points) and 26 s (160 k-points) on 4 vCPUs (AMD EPYC).", "Our DFT code, r²SCAN single point with band energies, 2 runs (8 atoms, 45 k-points): 12 s (bands at 5 k-points) and 32 s (bands at 92 k-points) on 4 vCPUs (AMD EPYC).", "Our DFT code, HSE06 single point (8 atoms, 72 k-points): 2.5 min on 16 vCPUs (AMD EPYC).", "Our DFT code, r²SCAN single point with band energies (8 atoms, 80 k-points, bands at 4 k-points): 19 s on 4 vCPUs (AMD EPYC).", "Our DFT code, r²SCAN DFPT Γ-point phonons, permittivity and Born charges with their ground state (8 atoms, 96 k-points, 450-point k-mesh for the density and further k-points of its own for the field's response): 2.1 min on 16 vCPUs (AMD EPYC).", "pydefect, finite-size charge corrections, 13 runs: 2 to 3 s each on 4 vCPUs, summing to 37 s.", "Its runs, timed or not, include those on the perfect crystal, and any on an element, but not those behind its hull of competing phases."]}}